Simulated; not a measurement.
{"formula": "UAsTe", "space_group": "I4/mmm", "property": "Bader charges", "method": {"name": "r²SCAN, with Bader's analysis of the density", "program": "our DFT code", "known_error": "In our tests on over 100 crystals, our DFT code's and VASP's mean charges of an element differed by 0.01 e in the median, and by about 0.3 e at most, in perchlorates, where our DFT code's match a calculation with all the electrons."}, "notes": ["A Bader charge is not an oxidation state: in a salt it's usually smaller, and in an alloy it also counts how the atoms share the space.", "Our own script averages the atoms' charges, and gives any maximum of the density on a bond between two like atoms of a non-metal or metalloid to those atoms.", "Electrons between the atoms, as in an electride, count as an atom's unless the density has a maximum there.", "The values leave out spin–orbit coupling.", "The remaining notes are on the crystal's structure and ground state.", "A partly filled 5f shell has several states in r²SCAN, and a calculation can end in one that is up to 0.1 eV per atom above the lowest, with another gap and another ranking of the magnetic orders. In our tests, r²SCAN's volumes for metals with moments on uranium ran from 4% too small to 7% too large.", "DFT can miss strong correlation in the 5f bands of uranium, so the real states at the Fermi level may be quite different.", "r²SCAN can give a metal moments that are too large, or that the real one lacks, and can choose the wrong order."], "caution": "The crystal's structure or ground state is in some doubt; see the notes after the results.", "values": {"mean_charges_e": {"U": 1.68, "As": -0.71, "Te": -0.97}, "mean_basin_volumes_Å3": {"U": 21.2, "As": 23.4, "Te": 33.5}}, "structure": {"cell": {"a": 4.17, "c": 17.987}, "sites": [["U", "4e", 0, 0, 0.1213], ["As", "4c", 0, 0.5, 0], ["Te", "4e", 0, 0, 0.3127]], "relaxed_in": "r²SCAN", "starting_structure": "a measured one from the Crystallography Open Database"}, "ground_state": {"method": "r²SCAN", "program": "our DFT code", "energy_above_hull_meV_per_atom": 0, "magnetic_order": "ferromagnetic", "kind_of_order_is_decided_in_this_method": false}, "notes_on_the_results": {"notes": ["The remaining notes are on the crystal's structure and ground state.", "Its volume ends 5% larger than in the measured structure from which it began, which is beyond the usual error.", "The ground state's moments on uranium are the spins alone, without the orbital moments that spin–orbit coupling brings. The real moments on uranium, and their order, may be quite different, and in many such metals they vanish.", "The magnetic order is undecided, since an order that lay near or below parallel spins in rougher runs has no final run on this structure."]}, "run_times": {"this_property": ["Our DFT code, r²SCAN single point with Bader charges (24 atoms, 135 k-points, spin-polarised): 4.5 min on 16 vCPUs (AMD EPYC)."]}}